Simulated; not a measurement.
{"formula": "LaCu2AlS4", "space_group": "I222", "property": "electronic permittivity and Born charges", "method": {"name": "HSE06 perturbation theory, with the ions held, on the structure from r²SCAN", "program": "dft", "known_error": "In our tests of HSE06 on 19 crystals without moments, the electronic permittivity was typically 2% from the measured one, and at worst 35% too low."}, "notes": ["The indices and the reflectance, at normal incidence, hold well below the gap and above the vibrations, and the polarisability is by Clausius and Mossotti's relation. A single permittivity is a mean over directions, and the single index and the reflectance follow from the mean electronic permittivity. The principal indices are listed lowest first, and the birefringence is their spread.", "Tensors have x along a and y in the plane of a and b, and a Born tensor is that of the atom at its site's listed position, with a row for each direction of the field.", "The remaining notes are on the crystal's structure and ground state.", "r²SCAN puts Cu's and Ag's filled d levels too high, so such a compound's gap is typically 0.6 to 1.1 eV too narrow, and can close."], "caution": "Some of these results are doubtful; see the notes after them.", "values": {"electronic_permittivity": 6.79, "refractive_index": 2.61, "principal_refractive_indices": [2.534, 2.631, 2.648], "birefringence": 0.114, "reflectance_below_the_gap": 0.198, "electronic_polarisability_Å3_per_formula_unit": 24.7, "electronic_permittivity_tensor": [[6.92, 0, 0], [0, 7.01, 0], [0, 0, 6.42]], "born_charges_e": [{"site": "La", "mean": 4.53, "tensor": [[3.87, 0, 0], [0, 4.84, 0], [0, 0, 4.88]]}, {"site": "Cu", "mean": 0.9, "tensor": [[1.11, -0.32, 0], [-0.5, 1.04, 0], [0, 0, 0.55]]}, {"site": "Al", "mean": 2.62, "tensor": [[2.88, 0, 0], [0, 2.38, 0], [0, 0, 2.61]]}, {"site": "S", "mean": -2.24, "tensor": [[-2.24, -0.79, -0.34], [-0.55, -2.33, 0.06], [-0.41, 0.01, -2.15]]}]}, "structure": {"cell": {"a": 6.307, "b": 6.649, "c": 7.507}, "sites": [["La", "2a", 0, 0, 0], ["Cu", "4j", 0, 0.5, 0.1818], ["Al", "2c", 0, 0, 0.5], ["S", "8k", 0.2088, 0.1925, 0.3276]], "relaxed_in": "r²SCAN", "starting_structure": "a calculated one from the Alexandria database"}, "ground_state": {"method": "r²SCAN", "program": "dft", "energy_above_hull_meV_per_atom": 78, "magnetic_order": "none"}, "notes_on_the_results": {"notes": ["Where the gap without exact exchange is narrow or closed, as it is here, HSE06's electronic permittivity can be far off.", "The structure's stability wasn't tested in HSE06. In r²SCAN a vibration at Γ is imaginary, at 40i cm⁻¹."]}, "run_times": {"this_property": ["HSE06 single point (8 atoms, 4×4×4 k-mesh): 20 s on 16 vCPUs (Intel Xeon).", "HSE06 DFPT permittivity and Born charges with their ground state (8 atoms, 4×4×4 k-mesh, further k-points of its own for the field's response): 80 s on 16 vCPUs (Intel Xeon).", "Together these used 27 vCPU-minutes."]}}